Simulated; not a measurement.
{"guest": "Cl", "face": "Cu(111)", "about": "Cl in place of Cu, from the face inwards. That bears on whether it gathers at the face of a growing film of Cu, or is buried in it.", "method": "Plane-wave PAW DFT in VASP 6.6.1, with its usual datasets at 450 eV. rev-vdW-DF2 made the structures, from the proposals of the learned potential PET-MAD. RPBE, BEEF-vdW and r²SCAN+rVV10 are single points on those, with all lengths scaled to each one's own lattice. The face is an ideal one, in a small cell with no other defect, and energies are electronic unless they say otherwise. The slab is Cu54, 10.4 Å thick with its lowest 18 atoms held, in a cell of 0.51 nm² by 23.9 Å. Its k-mesh is 3×3 for structures and 7×7 for energies, which are extrapolated from a Gaussian smearing of 0.2 eV, and have a dipole correction. The slab's runs have no spin, and each state was tested for a magnet from one start in rev-vdW-DF2. Against rev-vdW-DF2's, lengths are +2.0% in RPBE, +1.6% in BEEF-vdW, -1.0% in r²SCAN+rVV10. The guest is counted from HCl less ½ H2, in the gas, and the atom that it replaces from solid Cu.", "search": "One Cu atom was replaced in each of 3 of its planes. At each site, PET-MAD relaxed 32 starts up to 1.5 Å off the site, and DFT the lowest one or two that stayed within 2.4 Å of it and left the other atoms on theirs. Any structure in which whole planes of the film had slid was set aside, even if lower, since these values are for the unfaulted film. The guest may be lower between the atoms, on top of the face, or where a neighbour has filled the site, none of which is sought here, and nor is any barrier.", "known_errors": ["Our check against measurements, mostly quoted ones, had only lone atoms in pure metals, with no halogen and only two on a lattice site. It added the interstitials' zero-point energies. For the deepest H's energy against the enthalpy of solution in the bulk, in 14 cases (H), rev-vdW-DF2 was off by a mean 0.11 eV (24% of their mean size), and by 21% in the changes between them, which met our mark. The first figure is 42% in RPBE, 52% in BEEF-vdW and 23% in r²SCAN+rVV10. For the face's state against the deepest, beside the enthalpy of segregation, in 15 cases (C, S, Si and H), rev-vdW-DF2 was off by a mean 0.29 eV (23% of their mean size), and by 56% in the changes between them, which missed our mark. The first figure is 25% in RPBE, 25% in BEEF-vdW and 30% in r²SCAN+rVV10. Those on a lattice site were off by 0.70 eV (50%) and 0.75 eV (79%), against measurements that we had marked beforehand as weak.", "In random samples, the differences between a case's states and tops moved by a mean 0.01 eV (1% of their mean size) and at most 0.10 eV, in 174 cases, with two more k-points each way in rev-vdW-DF2. Lone atoms' formation energies then moved by a mean 0.01 eV (1% of their mean size) and at most 0.14 eV, in 171 cases. The Bader charges' grid wasn't tested.", "Our DFT code, a second code with its own datasets, differed on the energies between states and tops by a mean 0.02 eV (1% of their mean size) and at most 0.14 eV, in 122 cases, and in r²SCAN+rVV10 by a mean 0.02 eV (1% of their mean size) and at most 0.15 eV, in 122 cases. It didn't repeat the formation energies.", "On lattice sites, a larger slab moved those differences in rev-vdW-DF2 by a mean 0.11 eV (13% of their mean size) and at most 0.53 eV, in 18 cases, and the formation energies by a mean 0.09 eV (5% of their mean size) and at most 0.59 eV, in 20 cases.", "Between the atoms, a larger slab moved those differences in rev-vdW-DF2 by a mean 0.08 eV (4% of their mean size) and at most 0.37 eV, in 9 cases, and the formation energies by a mean 0.05 eV (4% of their mean size) and at most 0.20 eV, in 9 cases.", "With three times the starts, on the same potential, 1 of 119 states and 1 of 15 tops were new or over 0.05 eV lower."], "sites": [{"site_under_the_outermost_atoms_Å": 0.0, "outcome": "No minimum was found with the guest on that site. DFT's starts ended 4 with the guest over 2.4 Å from the site."}, {"site_under_the_outermost_atoms_Å": 2.1, "the_guest_lies": "in the site", "formation_energy_eV": {"rev-vdW-DF2": 2.02, "RPBE": 2.51, "BEEF-vdW": 2.07, "r²SCAN+rVV10": 2.31, "range": "0.49 eV, 22% of their mean size", "signs": "agree"}, "energy_over_that_at_4.1_Å_eV": {"rev-vdW-DF2": -0.16, "RPBE": -0.15, "BEEF-vdW": -0.16, "r²SCAN+rVV10": -0.17, "range": "0.02 eV, 13% of their mean size", "signs": "agree"}, "in_rev-vdW-DF2": {"move_off_the_site_Å": 0.02, "height_over_the_clean_face's_outermost_atoms_Å": -2.08, "nearest_neighbours_Å": {"Cu": [2.59, 2.59, 2.59, 2.59, 2.59, 2.59, 2.61, 2.61, 2.61, 2.73, 2.73, 2.74]}, "bader_charge_e": -0.55, "largest_move_of_a_film_atom_Å": 0.21, "it_and_its_neighbours_Å": "Cl 0.00 0.00 -2.08; Cu 1.29 2.24 -2.02; Cu -1.29 2.24 -2.02; Cu 2.59 -0.01 -2.02; Cu -2.59 -0.01 -2.02; Cu 1.30 -2.24 -2.02; Cu -1.30 -2.24 -2.02; Cu 0.00 -1.51 -4.20; Cu 1.31 0.76 -4.20; Cu -1.31 0.76 -4.20; Cu 0.00 1.51 0.20; Cu 1.31 -0.76 0.20; Cu -1.31 -0.76 0.20"}}, {"site_under_the_outermost_atoms_Å": 4.1, "the_guest_lies": "in the site", "formation_energy_eV": {"rev-vdW-DF2": 2.18, "RPBE": 2.66, "BEEF-vdW": 2.23, "r²SCAN+rVV10": 2.48, "range": "0.48 eV, 20% of their mean size", "signs": "agree"}, "in_rev-vdW-DF2": {"move_off_the_site_Å": 0.14, "height_over_the_clean_face's_outermost_atoms_Å": -4.29, "nearest_neighbours_Å": {"Cu": [2.51, 2.52, 2.52, 2.61, 2.61, 2.61, 2.61, 2.61, 2.61, 2.78, 2.78, 2.78]}, "bader_charge_e": -0.55, "largest_move_of_a_film_atom_Å": 0.11, "it_and_its_neighbours_Å": "Cl 0.00 0.00 -4.29; Cu 0.00 -1.53 -6.28; Cu -1.33 0.77 -6.28; Cu 1.33 0.77 -6.28; Cu -2.60 0.00 -4.10; Cu -1.30 -2.25 -4.10; Cu 1.30 -2.25 -4.10; Cu 2.60 0.00 -4.10; Cu -1.30 2.25 -4.10; Cu 1.30 2.25 -4.10; Cu 1.30 -0.75 -1.95; Cu -1.30 -0.75 -1.95; Cu 0.00 1.51 -1.95"}}], "run_times": ["rev-vdW-DF2 single points on a crystal at several volumes in VASP (1 atoms): 406 s on 16 vCPUs (AMD EPYC).", "RPBE single points on a crystal at several volumes in VASP (1 atoms): 24 s on 16 vCPUs (AMD EPYC).", "BEEF-vdW single points on a crystal at several volumes in VASP (1 atoms): 333 s on 16 vCPUs (AMD EPYC).", "r²SCAN+rVV10 single points on a crystal at several volumes in VASP (1 atoms): 81 s on 16 vCPUs (AMD EPYC).", "a search with the learned potential PET-MAD, 4 runs (54 atoms): 42 to 181 s each on 16 vCPUs (AMD EPYC, Intel Xeon).", "rev-vdW-DF2 relaxation of a slab in VASP, with the learned potential PET-MAD choosing the steps, 8 runs (54 atoms): 520 to 2,104 s each on 16 vCPUs (AMD EPYC, Intel Xeon).", "rev-vdW-DF2 single point on a slab in VASP, with Bader's charges by critic2, 3 runs (54 atoms): 702 to 1,373 s each on 16 vCPUs (AMD EPYC).", "RPBE, BEEF-vdW and r²SCAN+rVV10 single points on a slab in VASP, 3 runs (54 atoms): 6,125 to 8,083 s each on 16 vCPUs (AMD EPYC, Intel Xeon).", "rev-vdW-DF2 test for spin in VASP, 3 runs (54 atoms): 940 to 1,301 s each on 16 vCPUs (AMD EPYC).", "rev-vdW-DF2 relaxation of a molecule, and its single points in four functionals, in VASP, 2 runs (2 atoms): 132 to 182 s each on 16 vCPUs (AMD EPYC)."]}